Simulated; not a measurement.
{"subject": "Diffusion of one Co adatom on Ir(111)", "series": ["Adatoms on Ir(111), in which the adatom changes", "Co adatoms on metals' close-packed faces, in which the substrate's metal changes"], "substrate": "The cell has Ir₆₄ and one adatom, in 10.84 × 10.84 Å at 60°, and is 22.1 Å high. It was cut from the fcc crystal (a = 3.834 Å in r²SCAN+rVV10), with close-packed rows along x, and its lowest 32 atoms are held. The clean slab was relaxed in each semilocal method, also from one random shake, which found nothing lower by over 0.02 eV. No other reconstruction was tried, whatever the real face does.", "method": {"r²SCAN+rVV10": "Plane-wave PAW in the DFT code, with a cutoff of 570 eV (the middle of a smooth one), 3 × 3 k-points centred on Γ, Gaussian smearing of 0.15 eV extrapolated to zero, and a dipole correction. Spin is collinear, with a free moment. Each site and saddle is converged to 0.03 eV/Å on DFT's own forces, and each saddle's DFT curvature along its path is negative or nearly zero, unless a doubt says otherwise. Forces had an SCF tolerance of 1e-6 eV an atom, which is looser than the default. Each energy had the default, and the program's search for lower electronic states.", "PBEsol": "Converged in the same way at its own lattice constant (-0.1%), with a cutoff of 420 eV. Its points began at r²SCAN+rVV10's, and it had no search of its own for other sites or paths.", "RPBE": "Converged in the same way at its own lattice constant (+1.4%), with a cutoff of 420 eV. Its points began at r²SCAN+rVV10's, and it had no search of its own for other sites or paths.", "search": "The learned potential PET-OMat-S v1.0.0, corrected to this case's 11 r²SCAN+rVV10 points, proposed the structures. From 6 unlike places it found 2 sites and traced 2 paths between sites, and 4 exchanges with one surface atom, of which DFT followed the lowest if it came within about 0.6 eV of the hops. Every energy here is DFT's, but which sites a saddle joins, and the stability of each point in other directions, rest on that corrected potential. An exchange that DFT didn't follow can still end far below the adatom's lowest site.", "left_out": "The energies have no zero-point or thermal part, and no spin–orbit coupling. The cell is neutral, and the surface has no defects but those named."}, "known_errors": ["Against 87 measured barriers on flat faces, mostly of metals, r²SCAN+rVV10's median error is 26% (0.08 eV), more often too high than too low, which misses our mark of 20%. Between cases that share an adatom or a substrate and differ by over 0.1 eV, it has the right order in 169 of 186 pairs, with a mean error of 47% of the mean difference. The measurements have errors too, and those of different laboratories sometimes differ severalfold. On the 67 that all three have, the median errors are 25% in r²SCAN+rVV10, 26% in PBEsol and 19% in RPBE.", "Against 26 measured adsorption energies of metal atoms, nearly all on metals, r²SCAN+rVV10's median error is 26% (0.53 eV; always guessing the measured median gives 15%), and it binds too strongly in 21. That misses our mark of 10%.", "A harder search from other starts, begun on another potential, was made for 24 random cases of this sort. It changed none of 31 barriers by over 0.03 eV, and 2 more had a value in only one of the searches. Rearranged structures are only met by chance, and it met one over 0.1 eV below the usual search's lowest in 1 of those cases. In one its lowest site was 1.6 eV (20%) higher.", "In 15 random cases on flat metals, two more layers with a finer k-mesh and more vacuum changed barriers by a mean of 0.01 eV (2% of their mean size) and at most 0.03 eV, and adsorption energies by a mean of 0.04 eV (1% or less of their mean size) and at most 0.14 eV. In 1 case the larger cell gave no barrier. In one more the two cells' lowest sites were unlike structures, 2.8 eV apart.", "In 11 random cases on flat metals, a wider cell changed barriers by a mean of 0.01 eV (3% of their mean size) and at most 0.07 eV, and adsorption energies by a mean of 0.04 eV (1% of their mean size) and at most 0.11 eV. In one more the two cells' lowest sites were unlike structures, 1.1 eV apart."], "meanings": "An adsorption energy is from the clean slab and the free atom, and is negative where the atom binds. A barrier for hopping is the highest saddle on the lowest route that was found from the adatom's lowest site to a copy of it, less that site's energy. A structure counts as rearranged, and not as a site, if an atom of the slab has left its place, or if the adatom lies over 2 Å below where it would touch the slab from above (by covalent radii).", "energies_eV": {"barrier for hopping, in the easiest direction": {"r²SCAN+rVV10": 0.214, "PBEsol": 0.291, "RPBE": 0.217}, "adsorption energy": {"r²SCAN+rVV10": -4.08, "PBEsol": -4.646, "RPBE": -3.428}}, "agreement_between_methods": ["The barrier for hopping spans 0.077 eV among these 3 methods, or 32% of their mean size.", "The adsorption energy spans 1.218 eV among these 3 methods, or 30% of their mean size.", "They agree on the sign of each energy that more than one of them gives."], "rates_per_second": {"about": "At 25, 100, 250 and 400 °C, for crossing one copy of that saddle from the site that its barrier counts from, by transition-state theory with no tunnelling or recrossing. The prefactors haven't been checked against measurements, and an error of 0.1 eV in a barrier changes a rate 49-fold at 25 °C and 5.6-fold at 400 °C.", "hopping, in the easiest direction": {"prefactor": "6.2e12, 7.8e12, 1.1e13, 1.4e13 (assumed to be kT/h, so these rates may be tenfold off or more)", "r²SCAN+rVV10": "1.5e9, 1.0e10, 9.5e10, 3.5e11", "PBEsol": "7.5e7, 9.1e8, 1.7e10, 9.3e10", "RPBE": "1.3e9, 9.1e9, 8.9e10, 3.3e11", "fastest_over_slowest": "20, 11, 5.5, 3.8"}}, "routes_in_r²SCAN+rVV10": {"barrier for hopping, in the easiest direction": "Routes of this height span the whole plane. On the corrected potential one of them has 2 moves, of 1.6 and 1.6 Å, and advances by (1.4, 2.4) Å."}, "sites_and_saddles_in_r²SCAN+rVV10": {"lowest site": {"place": "an hcp hollow (above an atom of the second layer)", "nearest_neighbours_A": "3 Ir at 2.44", "height_over_the_clean_slab's_outermost_atom_A": 1.86, "most_displaced_atom_of_the_slab": "Ir, by 0.07 Å", "adatom's_Bader_charge_e": 0.49, "adatom's_Hirshfeld_moment_muB": 2.24, "cell's_moment_muB": 2.49, "change_in_the_work_function_eV": -0.65, "atoms_around_the_adatom_A": "Co 0.00 0.00 0.00; Ir -1.41 0.81 -1.82; Ir 1.41 0.81 -1.82; Ir 0.00 -1.62 -1.82; Ir 0.00 3.14 -1.85; Ir -2.72 -1.57 -1.85; Ir 2.72 -1.57 -1.85; Ir 0.00 0.00 -4.02"}, "saddle of the hop": {"energy_over_the_lowest_site_eV": 0.214, "place": "a bridge", "nearest_neighbours_A": "2 Ir at 2.39", "height_over_the_clean_slab's_outermost_atom_A": 1.93, "most_displaced_atom_of_the_slab": "Ir, by 0.07 Å", "adatom's_Bader_charge_e": 0.49, "adatom's_Hirshfeld_moment_muB": 2.27, "cell's_moment_muB": 2.57, "change_in_the_work_function_eV": -0.72, "adatom's_rough_share_of_the_motion_along_the_path": 0.97, "atoms_around_the_adatom_A": "Co 0.00 0.00 0.00; Ir -1.41 0.01 -1.92; Ir 1.43 0.01 -1.92; Ir 0.01 -2.35 -1.90; Ir 0.01 2.35 -1.90; Ir -2.72 -2.35 -1.93; Ir -2.72 2.36 -1.93; Ir 2.73 -2.36 -1.93; Ir 2.73 2.36 -1.93; Ir 0.01 -0.78 -4.10"}, "other site 1": {"energy_over_the_lowest_site_eV": 0.032, "place": "an fcc hollow (above no atom of the second layer)", "nearest_neighbours_A": "2 Ir at 2.45, 1 Ir at 2.46", "height_over_the_clean_slab's_outermost_atom_A": 1.89, "most_displaced_atom_of_the_slab": "Ir, by 0.06 Å", "adatom's_Bader_charge_e": 0.48, "adatom's_Hirshfeld_moment_muB": 2.21, "cell's_moment_muB": 2.52, "change_in_the_work_function_eV": -0.68, "atoms_around_the_adatom_A": "Co 0.00 0.00 0.00; Ir 0.00 1.61 -1.85; Ir -1.39 -0.81 -1.86; Ir 1.39 -0.80 -1.86; Ir -2.72 1.57 -1.88; Ir 2.72 1.57 -1.88; Ir 0.00 -3.14 -1.88"}}, "clean_surface": {"work_function_eV": {"r²SCAN+rVV10": 5.57, "PBEsol": 5.57, "RPBE": 5.31}, "top_layer's_d_band_centre_from_the_Fermi_level_eV": {"r²SCAN+rVV10": {"Ir": -2.32}}}, "free_atom": {"moment_muB": {"r²SCAN+rVV10": 3.0, "PBEsol": 3.0, "RPBE": 3.0}}, "run_times": ["r²SCAN+rVV10 relaxation of a bulk metal in the DFT code (1 atoms): 12 s on 8 vCPUs (AMD EPYC).", "r²SCAN+rVV10 relaxation of a clean slab (64 atoms): 551 s on 16 vCPUs (AMD EPYC).", "search for sites and paths on the learned potential PET-OMat-S v1.0.0 (65 atoms): 91 s on 8 vCPUs (Intel Xeon).", "r²SCAN+rVV10 single points that steer the search in the DFT code, 2 runs (65 atoms): 404 to 924 s each on 16 vCPUs (AMD EPYC, Intel Xeon).", "search for sites and paths on the learned potential PET-OMat-S v1.0.0, corrected to the DFT points so far, 3 runs (65 atoms): 93 to 195 s each on 8 vCPUs (AMD EPYC, Intel Xeon).", "r²SCAN+rVV10 points that settle a minimum, and its search for lower states, in the DFT code, 2 runs (65 atoms): 532 to 701 s each on 16 vCPUs (AMD EPYC).", "r²SCAN+rVV10 points that settle a saddle, and its search for lower states, in the DFT code (65 atoms): 1,726 s on 16 vCPUs (Intel Xeon).", "r²SCAN+rVV10 single point of a clean slab, with the search for lower states, in the DFT code (64 atoms): 474 s on 16 vCPUs (AMD EPYC).", "r²SCAN+rVV10 states of a free atom in the DFT code (1 atoms): 275 s on 8 vCPUs (AMD EPYC).", "r²SCAN+rVV10 single points for the adatom's vibrations in the DFT code (65 atoms): 1,459 s on 16 vCPUs (Intel Xeon).", "r²SCAN+rVV10 single points (65 atoms): 3,522 s on 16 vCPUs (AMD EPYC 9755).", "PBEsol relaxation of a bulk metal in the DFT code (1 atoms): 8 s on 8 vCPUs (AMD EPYC).", "PBEsol relaxation of a clean slab, 2 runs (64 atoms): 17 to 185 s each on 16 vCPUs (AMD EPYC).", "PBEsol single point of a clean slab, with the search for lower states, in the DFT code (64 atoms): 175 s on 16 vCPUs (AMD EPYC).", "PBEsol states of a free atom in the DFT code (1 atoms): 26 s on 8 vCPUs (AMD EPYC).", "PBEsol points that settle a minimum, and its search for lower states, in the DFT code, 2 runs (65 atoms): 284 to 298 s each on 16 vCPUs (Intel Xeon).", "PBEsol points that settle a saddle, and its search for lower states, in the DFT code (65 atoms): 345 s on 16 vCPUs (Intel Xeon).", "RPBE relaxation of a bulk metal in the DFT code (1 atoms): 9 s on 8 vCPUs (AMD EPYC).", "RPBE relaxation of a clean slab, 2 runs (64 atoms): 16 to 190 s each on 16 vCPUs (AMD EPYC).", "RPBE single point of a clean slab, with the search for lower states, in the DFT code (64 atoms): 210 s on 16 vCPUs (AMD EPYC).", "RPBE states of a free atom in the DFT code (1 atoms): 30 s on 8 vCPUs (AMD EPYC).", "RPBE points that settle a minimum, and its search for lower states, in the DFT code, 2 runs (65 atoms): 244 to 343 s each on 16 vCPUs (AMD EPYC).", "RPBE points that settle a saddle, and its search for lower states, in the DFT code (65 atoms): 404 s on 16 vCPUs (AMD EPYC)."]}